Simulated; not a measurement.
{"formula": "Ba4Nb2WO12", "space_group": "R3m", "property": "refractive index and optical absorption", "method": {"name": "r²SCAN by independent particles, moved to HSE06's gap, without excitons, local fields, phonons or spin–orbit coupling", "program": "dft", "known_error": "In our tests on 54 crystals with direct gaps over 1.2 eV, it missed the refractive index measured below the gap by 3% on average, while Abbe numbers were about a quarter too high, and absorption near the edge was often only half the measured."}, "notes": ["If p, d or f levels of W form a band edge, spin–orbit coupling mixes them, which can brighten a weak or forbidden transition, though not one that parity forbids, and can shrink the spread between polarisations.", "The onsets share the error of HSE06's gap. In our tests on 35 oxides of early transition metals to which it gave over 4 eV, HSE06's gap was always wider than the measured one, mostly an edge of absorption, by 1.0 eV on average.", "The remaining notes are on the crystal's structure and ground state.", "In a wide-gap oxide of Ti, V, Nb, Ta, Mo or W, the gap in r²SCAN is typically 0 to 15% below the measured edge of absorption, by our tests."], "values": {"refractive_index_at_long_wavelengths": 2.14, "electronic_permittivity": 4.56, "refractive_index_at_589_nm": 2.19, "refractive_index_at_589_nm_by_polarisation": {"across c": 2.23, "along c": 2.12}, "birefringence_at_long_wavelengths": 0.099, "birefringence_at_589_nm": 0.108, "abbe_number": 27, "onset_of_direct_absorption_at_1_per_μm_eV": 4.41, "onset_above_band_gap_eV": 0.24, "onset_of_direct_absorption_at_10_per_μm_eV": 4.73, "direct_absorption_at_589_nm_per_μm": 0, "efficiency_of_an_ideal_solar_cell_0.5_μm_thick_by_direct_absorption_percent": 0.0}, "structure": {"cell": {"a": 5.785, "c": 28.143}, "sites": [["Ba", "3a", 0, 0, 0], ["Ba", "3a", 0, 0, 0.1532], ["Ba", "3a", 0, 0, 0.4232], ["Ba", "3a", 0, 0, 0.5792], ["Nb", "3a", 0, 0, 0.2898], ["Nb", "3a", 0, 0, 0.7127], ["W", "3a", 0, 0, 0.8678], ["O", "9b", 0.1631, 0.8369, 0.3277], ["O", "9b", 0.1637, 0.8363, 0.7428], ["O", "9b", 0.1645, 0.8355, 0.9141], ["O", "9b", 0.1753, 0.8247, 0.503]], "relaxed_in": "r²SCAN", "starting_structure": "a calculated one from the Materials Project"}, "ground_state": {"method": "r²SCAN", "program": "dft", "energy_above_hull_meV_per_atom": 0, "magnetic_order": "none"}, "notes_on_the_results": {"notes": ["Every transition is moved up by 0.96 eV, which makes the least direct gap 4.18 eV, as in HSE06. That is also its band gap.", "The transition across r²SCAN's least direct gap, at Γ, is forbidden or nearly so: its Kane energy 2|p|²/m is under 0.01 eV. The first transition at that point whose mean Kane energy is 1 eV or more lies 0.56 eV higher.", "Some polarisation reaches 1 per μm at 4.36 eV, and at 4.63 eV all of them do, a spread of 0.27 eV. By axis, it is first reached at 4.36 eV across c and 4.63 eV along c.", "Up to 11 eV, the mean ε₂, smoothed, has peaks of 7.7 at 6.7 eV and 5.7 at 9.3 eV."]}, "run_times": {"this_property": ["HSE06 single point with band energies (19 atoms, 25 k-points, bands at 4 k-points): 30 s on 16 vCPUs (AMD EPYC).", "r²SCAN single point with independent-particle optics, 2 runs (19 atoms, 64 k-points): 18 s (1 k-point for the optics, 66 empty bands) and 28 min (93 empty bands) on 4 vCPUs (AMD EPYC).", "Together these used 2.0 vCPU-hours."]}}